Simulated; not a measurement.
{"formula": "LaPdAl11", "space_group": "C2/m", "property": "relaxed structure and formation energy", "method": {"name": "r²SCAN", "program": "dft", "known_error": "On alloys and other crystals with few anions or none in our tests, it missed measured formation enthalpies by 0.05 eV per atom and volumes by 1.5% on average. Its competing phases and elements may have used any of our builds. Put on one zero, their energies agreed within 0.13 meV per atom in nine of ten, but about one magnetic run in fifty ended in another state."}, "notes": ["A learned potential took the relaxation's first steps, and DFT finished it. No distortion of lower symmetry was looked for, except any that an order of spins or orbitals brings, so the crystal may be unstable against one.", "The hull is built from a list of measured and predicted phases of these elements, in the same method. Most of those were relaxed by a learned potential and then loosely by DFT, which in a few left the potential's cell as it was.", "In our tests the cohesive energies of 22 transition metals missed by 0.4 eV per atom on average, and a compound carries its elements' errors in proportion.", "The states at the Fermi level are averaged over about 0.1 eV.", "A label such as Al1 counts that element's sites, in the structure's order.", "The formation energy is relative to double hcp La, fcc Pd (ferromagnetic in r²SCAN, unlike the real metal; the moments lower that metal by about 10 meV per Pd atom) and fcc Al.", "Our list of phases has no other structure of this formula, so none was compared."], "structure": {"cell": {"a": 5.198, "b": 12.76, "c": 7.254, "beta": 109.82}, "sites": [["La", "2a", 0, 0, 0], ["Pd", "2d", 0, 0.5, 0.5], ["Al", "2c", 0, 0, 0.5], ["Al", "4e", 0.25, 0.25, 0], ["Al", "8j", 0.1111, 0.3893, 0.2299], ["Al", "8j", 0.174, 0.1777, 0.3568]], "relaxed_in": "r²SCAN", "before_relaxation": {"source": "a calculated one from the Alexandria database", "space_group": "C2/m", "cell": {"a": 5.263, "b": 12.682, "c": 7.387, "beta": 110}, "sites": [["La", "2a", 0, 0, 0], ["Pd", "2d", 0, 0.5, 0.5], ["Al", "2c", 0, 0, 0.5], ["Al", "4e", 0.25, 0.25, 0], ["Al", "8j", 0.1099, 0.3896, 0.2287], ["Al", "8j", 0.1757, 0.1772, 0.3568]]}}, "values": {"formation_energy_eV_per_atom": -0.28, "energy_above_hull_meV_per_atom": 53, "cohesive_energy_eV_per_atom": 3.94, "band_gap_eV": 0.0, "states_at_fermi_level_per_eV_per_atom": 0.42, "unenhanced_sommerfeld_coefficient_mJ_per_K2_per_mol_of_atoms": 0.98, "density_g_per_cm3": 3.98, "volume_Å3_per_atom": 17.41, "magnetic_order": "none", "dimensions_of_bonding": 3, "is_polar": false, "nearest_neighbours_Å": {"Al–Al": 2.6, "Pd–Al": 2.6, "La–Al": 3.33}, "neighbours": {"La": "18 Al at 3.33 to 3.63 Å and 2 Pd at 3.68 Å", "Pd": "10 Al (2 at 2.60, 4 at 2.63 and 4 at 2.81 Å) and 2 La at 3.68 Å [icosahedron]", "Al1": "2 Pd at 2.60 Å, 8 Al (4 at 2.69 and 4 at 2.77 Å) and 2 La at 3.63 Å [icosahedron]", "Al2": "10 Al at 2.60 to 2.92 Å and 2 La at 3.44 Å [icosahedron]", "Al3": "1 Pd at 2.63 Å, 9 Al at 2.69 to 3.14 Å and 2 La at 3.34 and 3.36 Å [distorted icosahedron]", "Al4": "12 Al at 2.69 to 3.32 Å, 1 Pd at 2.81 Å and 1 La at 3.33 Å"}, "lowest_mixture_of_other_formulas": [{"formula": "LaPdAl6", "space_group": "P4/mmm", "share_of_atoms": 0.615, "formation_energy_eV_per_atom": -0.542, "structure_is_by_analogy": true}, {"formula": "Al", "share_of_atoms": 0.385}], "energy_above_that_mixture_meV_per_atom": 53}, "notes_on_the_results": {"notes": ["The relaxed crystal is itself among the listed phases, one from Alexandria.", "No moments survive from a start with parallel spins."]}, "run_times": {"relaxation_and_ground_state": ["The learned potential PET-MAD, first guess at the structure, which DFT may not use (13 atoms): 20 s on 4 vCPUs (AMD EPYC).", "r²SCAN single point, 2 runs (13 atoms): 11 s (160 k-points, light settings) and 15 s (48 k-points, spin-polarised) on 4 vCPUs (AMD EPYC).", "r²SCAN single point, 2 runs (13 atoms): 9 s (450 k-points) and 9 s (160 k-points, spin-polarised, light settings) on 16 vCPUs (AMD EPYC).", "r²SCAN relaxation, 2 runs (13 atoms, 6 steps): 13 s (192 k-points) and 23 s (450 k-points) on 16 vCPUs (AMD EPYC).", "r²SCAN single point with band energies (13 atoms, 240 k-points, bands at 330 k-points): 14 s on 16 vCPUs (AMD EPYC).", "Together these used 21 vCPU-minutes."]}}